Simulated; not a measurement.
{"formula": "USnSe4", "space_group": "C2/m", "property": "magnetic ground state among collinear orders", "method": {"name": "r²SCAN+rVV10", "program": "dft", "known_error": "On compounds of Ce, Yb and the actinides in our tests, it told rightly whether a magnet has a net moment or is an antiferromagnet in 29 of 41, and gave moments to 30 of 43 that have no magnetic order. Its competing phases and elements may have used any of our builds. Put on one zero, their energies agreed within 0.13 meV per atom in nine of ten, but about one magnetic run in fifty ended in another state."}, "notes": ["The moments are spins alone, and a site's is that within a sphere whose radius is about 0.4 of its atom's shortest bond.", "A label such as Se1 counts that element's sites, in the structure's order.", "The values with spin–orbit coupling rest on a further run, with no atom moved and the spins started along c. All the others leave it out. A small change in an actinide's spin doesn't show that the coupling matters little.", "A partly filled 5f shell has several states in r²SCAN, and a calculation can end in one that is up to 0.1 eV per atom above the lowest, with another gap and another ranking of the magnetic orders.", "The moments on uranium are the spins alone, without the orbital moment, which opposes the spin and is usually as large or larger. The real moments on uranium, and their order, may be quite different, or they may vanish.", "r²SCAN puts the filled 5f levels of uranium too high and the empty ones too low, which can close a gap."], "caution": "Some of these results are doubtful; see the notes after them.", "values": {"magnetic_order": "antiferromagnetic", "kind_of_order_is_decided_in_this_method": false, "net_moment_μB_per_formula_unit": 0.0, "site_moments_μB": {"U": [1.75, -1.75], "Se1": [0.05, -0.05], "Se2": [0.08, -0.08]}, "with_spin_orbit": {"sizes_of_spin_moments_μB": {"U": 1.6}}, "without_it_on_the_same_k_points": {"sizes_of_spin_moments_μB": {"U": 1.76}}, "list_of_orders": [{"order": "the ground state's order (spins opposed in none of the U–U pairs at 3.99 Å, none at 6.88 Å and all at 7.37 Å)", "energy_meV_per_magnetic_atom": -1.3}, {"order": "parallel spins", "energy_meV_per_magnetic_atom": 0}, {"order": "spins opposed in none of the U–U pairs at 3.99 Å, half at 6.88 Å and none at 7.37 Å", "energy_meV_per_magnetic_atom": 0.7}, {"order": "spins opposed in none of the U–U pairs at 3.99 Å, all at 6.88 Å and none at 7.37 Å", "energy_meV_per_magnetic_atom": 0.9}, {"order": "spins opposed in all of the U–U pairs at 3.99 Å, all at 6.88 Å and half at 7.37 Å", "energy_meV_per_magnetic_atom": 91}]}, "structure": {"cell": {"a": 14.3, "b": 3.989, "c": 6.88, "beta": 119.24}, "sites": [["U", "2a", 0, 0, 0], ["Sn", "2d", 0, 0.5, 0.5], ["Se", "4i", 0.1269, 0, 0.7903], ["Se", "4i", 0.3728, 0, 0.7056]], "relaxed_in": "r²SCAN+rVV10", "starting_structure": "a calculated one from the Alexandria database"}, "ground_state": {"method": "r²SCAN+rVV10", "program": "dft", "energy_above_hull_meV_per_atom": 90}, "notes_on_the_results": {"notes": ["By their coarse meshes of k-points, the list's energies can be several meV off.", "The magnetic order is undecided, since the lowest states are too close to rank with confidence. One of them has a net moment of 1.7 μB per formula unit, and the values are for another. Spins are parallel out to 6.88 Å, and opposed in all of the U–U pairs at 7.37 Å and in all at 7.42 Å. The spins form alternating (100) layers, 6.2 Å apart. Only some starts reach its moments, and DFT often gives such a metal moments that the real one lacks, so this one's may not be real.", "This is the lowest state found from 11 collinear starts. The list's distances and energies, per U, are from rougher runs with fewer k-points, on the structure relaxed from parallel spins. With the two compared states relaxed and with the full k-points, this state lies 0.4 meV per U below parallel spins. The list leaves out further states, from +0.9 up."]}}